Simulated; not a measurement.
{"formula": "WFe5Pt6", "space_group": "Cmmm", "property": "orbital make-up of the electronic states", "method": {"name": "r²SCAN, with Löwdin's projections of the states", "program": "our DFT code", "known_error": "In our tests on 61 crystals, our DFT code and VASP agreed within 0.05 eV on a centre and 1 point on a share nine times in ten, but another choice of orbitals often changes a share by 10 to 60% of itself, and typically moves a centre by 0.1 eV, or by 0.3 for an early metal's d and 0.7 for a metal's p."}, "notes": ["Our DFT code projects the states on free atoms' orbitals, made orthogonal by Löwdin's method, and our own script averages over energy, so counts and shares are approximate.", "A shell's centre is the mean energy of the middle 80% of its filled states, over all its element's atoms, and its marks are the means around their 10% and 90% points. Its count includes its share of the bonds, so a formally empty shell has one too.", "Energies are from the Fermi level, and states are counted down to −12 eV, or −17 for W 5d. A shell may have gaps between its marks, so its centre is a mean and needn't be a level. Weight in a distant band can pull a mark far out, and the centre too.", "Densities of states are of both spins, and are converged to about 5%, except beside narrow peaks and in dips. Those at the Fermi level are averaged over about 0.1 eV, so beside a steep edge they take in its tail.", "The rest of the states lies in shells that aren't named, such as most elements' outer s, or in no orbital, as between the atoms. Most metals' empty p shells aren't projected on, so their neighbours' counts and shares take in part of that weight.", "These states are calculated without spin–orbit coupling, which would split Pt 5d and W 5d.", "The remaining notes are on the crystal's structure and ground state.", "r²SCAN puts the magnetic metals Cr, Fe and Co too low in energy beside many of their compounds, so one that has been made can seem unstable, most of all where that element is among its competing phases.", "r²SCAN can give a metal moments that are too large, or that the real one lacks, and can choose the wrong order."], "structure": {"cell": {"a": 3.847, "b": 11.558, "c": 7.62}, "sites": [["W", "2a", 0, 0, 0], ["Fe", "2d", 0, 0, 0.5], ["Fe", "4i", 0, 0.3336, 0], ["Fe", "4j", 0, 0.3347, 0.5], ["Pt", "4l", 0, 0.5, 0.2481], ["Pt", "8n", 0, 0.167, 0.2504]], "relaxed_in": "r²SCAN", "starting_structure": "a calculated one from the Alexandria database"}, "values": {"filled_shells": {"W 5d": {"electrons_per_atom": 4.9, "centre_eV": -3.71, "lower_mark_eV": -6.7, "upper_mark_eV": -0.8}, "Fe 3d": {"electrons_per_atom": 6.6, "centre_eV": -3.28, "lower_mark_eV": -5.6, "upper_mark_eV": -0.9}, "Pt 5d": {"electrons_per_atom": 9.0, "centre_eV": -4.13, "lower_mark_eV": -6.4, "upper_mark_eV": -1.7}}, "states_at_the_fermi_level_per_eV_per_atom": 0.54, "mean_states_per_eV_per_atom_in_ranges_from_the_fermi_level": {"−1.5 to 0 eV": 0.73, "−0.3 to 0 eV": 0.57, "0 to 0.3 eV": 0.48, "0 to 1.5 eV": 0.9}, "shares_at_the_fermi_level_percent": {"Fe 3d": 46, "Pt 5d": 23, "W 5d": 13, "the rest": 18}, "states_at_the_fermi_level_per_eV_per_atom_of_its_element": {"W 5d": 0.86, "Fe 3d": 0.6, "Pt 5d": 0.25}}, "ground_state": {"method": "r²SCAN", "program": "our DFT code", "energy_above_hull_meV_per_atom": 27, "magnetic_order": "ferrimagnetic"}, "notes_on_the_results": {"notes": ["Within 1.5 eV of the Fermi level the density of states, per eV and atom and averaged over about 0.1 eV, is highest (1.25) at +1.25 eV. Within 1.5 eV of the Fermi level it is lowest (0.46) at +0.20 eV."]}, "run_times": {"this_property": ["Our DFT code, r²SCAN single point with density of states (12 atoms, 500 k-points, 2,916-point k-mesh for the density of states, spin-polarised): 2.3 min on 16 vCPUs (AMD EPYC)."]}}